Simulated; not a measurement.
{"formula": "Nb4GaSi", "space_group": "P4/mcc", "property": "Bader charges", "method": {"name": "r²SCAN, with Bader's analysis of the density", "program": "our DFT code", "known_error": "In our tests on over 100 crystals, our DFT code's and VASP's mean charges of an element differed by 0.01 e in the median, and by about 0.3 e at most, in perchlorates, where our DFT code's match a calculation with all the electrons."}, "notes": ["A Bader charge is not an oxidation state: in a salt it's usually smaller, and in an alloy it also counts how the atoms share the space.", "Our own script averages the atoms' charges, and gives any maximum of the density on a bond between two like atoms of a non-metal or metalloid to those atoms.", "Electrons between the atoms, as in an electride, count as an atom's unless the density has a maximum there."], "values": {"mean_charges_e": {"Nb": 0.6, "Ga": -1.08, "Si": -1.32}, "mean_basin_volumes_Å3": {"Nb": 16.6, "Ga": 16.9, "Si": 16.5}}, "structure": {"cell": {"a": 6.231, "c": 5.15}, "sites": [["Nb", "8m", 0.1654, 0.3472, 0], ["Ga", "2a", 0, 0, 0.25], ["Si", "2c", 0.5, 0.5, 0.25]], "relaxed_in": "r²SCAN", "starting_structure": "a calculated one from the Alexandria database"}, "ground_state": {"method": "r²SCAN", "program": "our DFT code", "energy_above_hull_meV_per_atom": 41, "magnetic_order": "none"}, "run_times": {"this_property": ["Our DFT code, r²SCAN single point with Bader charges (12 atoms, 432 k-points): 36 s on 4 vCPUs (AMD EPYC)."]}}